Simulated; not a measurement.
{"formula": "Ho2AlSi2", "space_group": "Immm", "property": "surface energy and work function", "of": {"face": "(1 2 1)", "termination": "Ho, with Si at 0.29 Å beneath it as cut"}, "method": {"name": "r²SCAN on a slab", "program": "our DFT code", "known_error": "In our r²SCAN tests, work functions were 0.2 eV too low on average and up to 0.7 (37 faces of 16 crystals), and five elements' mean surface energies within 21% of measurement; compounds' are untested."}, "notes": ["The surface stress is rough: in our test on one face of a metal, it went from 0.8 to 1.9 N/m with the mesh and the thickness.", "The cut breaks 13.5 Ho–Al (3.22 to 3.37 Å), 13.5 Ho–Si (2.98 to 3.00 Å), 9.0 Ho–Ho (3.55 Å), 4.5 Al–Si (2.61 Å) and 2.3 Si–Si (2.38 Å) bonds per nm², for the two new faces together.", "The slab is bare and stoichiometric. A learned potential (PET-OMat) chose its cut and starting positions, from which r²SCAN relaxed it. A reconstruction may have been missed, and no other thickness was tried.", "The remaining notes are on the crystal's structure and ground state.", "Ho is calculated as trivalent, with its 4f electrons held in the core, so their moment and levels are left out. Its PAW file is pslibrary's, regenerated with an added f projector that was set by agreement with VASP."], "structure": {"cell": {"a": 4.053, "b": 5.665, "c": 8.663}, "sites": [["Ho", "4i", 0, 0, 0.2894], ["Al", "2b", 0, 0.5, 0.5], ["Si", "4g", 0, 0.2898, 0]], "relaxed_in": "r²SCAN", "starting_structure": "a measured one from the Crystallography Open Database", "slab": {"atoms": 30, "thickness_A": 13.5, "surface_cell": {"a": 5.56, "b": 7.98, "gamma": 92.0}}}, "values": {"surface_energy_J_per_m2": 1.25, "work_function_eV": 3.5, "tensile_surface_stress_averaged_over_directions_N_per_m": 1.2, "outer_atoms_move_out_from_slab_middle_A": {"Ho": -0.11}}, "ground_state": {"method": "r²SCAN", "program": "our DFT code", "energy_above_hull_meV_per_atom": 0, "magnetic_order_without_4f_moments": "none"}, "run_times": {"this_property": ["The learned potential PET-OMat, first guess at the structure, which DFT may not use (5 atoms): 8 s on 4 vCPUs (Intel Xeon).", "The learned potential PET-OMat, screening and relaxations of candidate slabs, 3 runs (at most 112 atoms): from 25 s (1 face) to 81 s (12 faces) on 16 vCPUs, summing to 2.2 min.", "Our DFT code, r²SCAN relaxation in a fixed cell, 4 runs (cell with vacuum): from 19 s (20 atoms, 63 k-points, 4 steps) to 47 s (30 atoms, 35 k-points, 4 steps) on 16 vCPUs (AMD EPYC), summing to 2.2 min.", "Our DFT code, r²SCAN single point, 4 runs: from 23 s (5 atoms, 14×14×14 k-mesh) to 5.5 min (30 atoms, 70 k-points, cell with vacuum) on 4 vCPUs, summing to 7.7 min.", "Our DFT code, r²SCAN single point, 4 runs: from 19 s (15 atoms, 196 k-points, cell with vacuum) to 57 s (30 atoms, 70 k-points, cell with vacuum) on 16 vCPUs (AMD EPYC), summing to 2.2 min.", "Together these used 2.3 vCPU-hours.", "These runs were for 4 cuts of its faces together."]}}